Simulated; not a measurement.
{"material": "CdBr₂ on InSe, antiparallel", "series": ["One layer on InSe, antiparallel, on a common lattice: the upper layer changes", "CdBr₂ on one layer, antiparallel, on a common lattice: the lower layer changes"], "method": "Plane-wave PAW DFT in VASP, with static nuclei and a dipole correction, for a free-standing stack. It's relaxed in r²SCAN+rVV10 at 380 eV and 12×12 k-points, and again in each of rev-vdW-DF2, optB86b-vdW and LDA, on that method's own lattice. The layers are strained to one lattice, at which their tensions cancel, so there is no moiré. HSE06-D3(BJ) gives single points on the r²SCAN+rVV10 structures, at 350 eV and 6×6 k-points. Levels are generalised Kohn–Sham ones, on the mesh and the lines of symmetry, or for HSE06 on its mesh and at the main method's edges and valleys. Spin–orbit coupling is left out unless it's named, and starts with spin were tried in r²SCAN+rVV10. Each layer's type of structure is assumed, and it may never have been made in that form. The whole upper layer is shifted along the cell's long diagonal, and at each shift only its mean place in the plane is held. Each stacking keeps its symmetry, which in the hollows is threefold. Barriers and stresses are read from a Fourier series through those energies and slopes. Real bilayers switch by moving their walls, so the barrier gives no coercive field. The FFT grids are set by hand, so that compared runs share them, and VASP warns wherever one is under its accurate size.", "definitions": "In the eclipsed stacking the facing anions lie over each other, and the hollow ones are a third and two thirds of the cell's long diagonal from it. A stacking's letters are its planes' sites from the bottom, with capitals for the anions and a space between layers. Two layers are parallel if the sites run the same way from the first plane of each to its second. The binding energy is against the layers alone on the same lattice, per area of one interface, and a spacing is between the facing planes of atoms. The potential's step is the electrostatic potential in the vacuum above less that below, and so is positive where the dipole points up. An electron's vacuum level is that much higher below than above. The polarisation is the dipole per area, which is ε₀ times the step. The moved electrons are those that cross the middle of a gap as the layers are put together.", "known_errors": ["Against measurements, r²SCAN+rVV10's mean absolute error, as a share of their mean, is 16% for the steps of BN's and four dichalcogenides' parallel stacks of 2 to 6 layers (chiefly Wang et al., arXiv:2108.07659, and Cao et al., arXiv:2407.20303; 14 values, mostly too low; 18% in changes between like cases, with 13 of 16 the right way; mark met); 2.8% for a BN bilayer's steps up to 1.7 GPa (arXiv:2609.30491; 5 values, mostly too high; 13% in changes between like cases, with 10 of 10 the right way; mark met); 6% for the splittings at K between the layers of WSe₂ (2 values; 36% in changes between like cases, with 1 of 1 the right way; mark met); 7% for bilayers' shear modes (10 values, mostly too low; 29% in changes between like cases, with 4 of 4 the right way; mark met); 6% for their breathing modes (7 values, mostly too low; 48% in changes between like cases, with 5 of 5 the right way; mark met); 51% for a shear wall's width in WS₂ (Weston et al., arXiv:1911.12664, who don't define it; 1 value, too high; mark missed); 0.3% for hexagonal layers' lattice constants, against their bulk crystals' (11 values, mostly too high; 2.2% in changes between like cases, with 53 of 53 the right way; mark met); 1.6% for the distances between layers' middles, against their bulk crystals' (13 values, mostly too high; 3.4% in changes between like cases, with 67 of 67 the right way; mark met). The marks are our own, and were set beforehand.", "Barriers and binding energies weren't checked against measurements. In an early sample of these bilayers, the bridge's energy differs from the RPA's by 6% (40 cases, and 30% at worst) in r²SCAN+rVV10, and by 77% (40 cases, mostly above, and 124% at worst) in HSE06-D3(BJ). Neither the RPA nor HSE06-D3(BJ) has its own spacings, on which that energy depends steeply.", "The LDA has no long-range dispersion. Its binding energies in an early sample of bilayers differ from r²SCAN+rVV10's by 34% (144 cases, mostly below, and 50% at worst).", "In an early sample, Quantum ESPRESSO differs from VASP by 7% (47 cases, mostly below, and at worst −9.9 against +1.9 mV) in the step, and 11% (56 cases, mostly below, and 18% at worst) in the bridge's energy. Each such percentage is the sum of the differences' sizes over the sum of the values'. A later case can differ by more than the sample's worst.", "A Janus layer's own step differs between the codes through Quantum ESPRESSO's potentials, which were made for PBE. In one MoSSe layer its step is 11% under VASP's with PseudoDojo's and 5% over with SG15's, while harder potentials move VASP's by under 2%.", "Band edges and gaps weren't checked against measurements. These methods' gaps, HSE06's included, are usually under a free layer's quasiparticle gap."], "layers_from_the_bottom": [{"layer": "InSe", "structure": "of GaSe's type", "r²SCAN+rVV10": {"own_lattice_constant_A": 4.005, "strain_percent": -0.35, "size_of_its_own_step_V": 0.0}}, {"layer": "CdBr₂", "structure": "octahedral (T)", "r²SCAN+rVV10": {"own_lattice_constant_A": 3.966, "strain_percent": 0.64, "size_of_its_own_step_V": 0.0}}], "symmetry": "The two hollow stackings aren't related by symmetry, so they can differ in energy, and their dipoles needn't be opposite.", "lattice_constant_A": {"r²SCAN+rVV10": 3.991, "rev-vdW-DF2": 4.014, "optB86b-vdW": 4.002, "LDA": 3.93}, "binding_energy_in_the_lower_hollow_meV_per_A2": {"r²SCAN+rVV10": 12.98, "LDA": 8.55}, "stackings": {"first hollow": {"sites": "AbbA BaC", "spacing_A": {"r²SCAN+rVV10": 3.189, "rev-vdW-DF2": 3.134, "optB86b-vdW": 3.13, "LDA": 3.007}, "potential's_step_mV": {"r²SCAN+rVV10": 64.5, "rev-vdW-DF2": 56.7, "optB86b-vdW": 60.4, "LDA": 81.3, "HSE06-D3(BJ)": 60.7}, "upward_force_left_on_the_upper_layer_eV_per_A_per_cell": {"HSE06-D3(BJ)": -0.06}, "electrons_moved_up_1e12_per_cm2": {"r²SCAN+rVV10": [-1.67]}, "shear_mode_of_rigid_layers_per_cm": {"r²SCAN+rVV10": 12.7, "optB86b-vdW": 12.5, "LDA": 13.0}, "breathing_mode_of_rigid_layers_per_cm": {"r²SCAN+rVV10": 24.9, "rev-vdW-DF2": 24.8, "optB86b-vdW": 25.1, "LDA": 26.0}, "gap_eV": {"r²SCAN+rVV10": 2.002, "rev-vdW-DF2": 1.43, "rev-vdW-DF2 with spin–orbit coupling": 1.405, "optB86b-vdW": 1.51, "LDA": 1.602, "HSE06": 2.375}, "valence_and_conduction_edges_against_the_vacuum_above_eV": {"r²SCAN+rVV10": [-6.183, -4.181], "rev-vdW-DF2": [-6.1, -4.67], "rev-vdW-DF2 with spin–orbit coupling": [-6.067, -4.662], "optB86b-vdW": [-6.075, -4.565], "LDA": [-6.079, -4.478], "HSE06": [-6.42, -4.045]}, "their_places": {"r²SCAN+rVV10": ["0.26 of the way from Γ to K, with 95% and 5% on the layers from the bottom", "Γ, with 81% and 19% on the layers from the bottom"], "rev-vdW-DF2 with spin–orbit coupling": ["0.26 of the way from Γ to K, with 94% and 6% on the layers from the bottom", "Γ, with 74% and 26% on the layers from the bottom"], "HSE06": ["0.26 of the way from Γ to K, with 96% and 4% on the layers from the bottom", "Γ, with 82% and 18% on the layers from the bottom"]}}, "second hollow": {"sites": "AbbA CbA", "energy_over_the_first_hollow_meV_per_cell": {"r²SCAN+rVV10": 1.34, "LDA": -1.22, "HSE06-D3(BJ)": -3.85}, "spacing_A": {"r²SCAN+rVV10": 3.165, "rev-vdW-DF2": 3.077, "optB86b-vdW": 3.078, "LDA": 2.946}, "potential's_step_mV": {"r²SCAN+rVV10": 77.4, "rev-vdW-DF2": 71.2, "optB86b-vdW": 75.3, "LDA": 99.4, "HSE06-D3(BJ)": 72.7}, "upward_force_left_on_the_upper_layer_eV_per_A_per_cell": {"HSE06-D3(BJ)": -0.067}, "electrons_moved_up_1e12_per_cm2": {"r²SCAN+rVV10": [-1.95]}, "shear_mode_of_rigid_layers_per_cm": {"r²SCAN+rVV10": 12.9, "optB86b-vdW": 13.6, "LDA": 14.3}, "breathing_mode_of_rigid_layers_per_cm": {"r²SCAN+rVV10": 23.7, "rev-vdW-DF2": 23.8, "optB86b-vdW": 24.1, "LDA": 24.6}, "gap_eV": {"r²SCAN+rVV10": 1.989, "rev-vdW-DF2": 1.413, "rev-vdW-DF2 with spin–orbit coupling": 1.387, "optB86b-vdW": 1.494, "LDA": 1.579, "HSE06": 2.366}, "valence_and_conduction_edges_against_the_vacuum_above_eV": {"r²SCAN+rVV10": [-6.164, -4.175], "rev-vdW-DF2": [-6.075, -4.662], "rev-vdW-DF2 with spin–orbit coupling": [-6.042, -4.654], "optB86b-vdW": [-6.051, -4.557], "LDA": [-6.047, -4.468], "HSE06": [-6.403, -4.037]}, "their_places": {"r²SCAN+rVV10": ["0.26 of the way from Γ to K, with 95% and 5% on the layers from the bottom", "Γ, with 81% and 19% on the layers from the bottom"], "rev-vdW-DF2 with spin–orbit coupling": ["0.26 of the way from Γ to K, with 94% and 6% on the layers from the bottom", "Γ, with 73% and 27% on the layers from the bottom"], "HSE06": ["0.26 of the way from Γ to K, with 96% and 4% on the layers from the bottom", "Γ, with 82% and 18% on the layers from the bottom"]}}, "bridge": {"sites": "midway between the hollows", "energy_over_the_first_hollow_meV_per_cell": {"r²SCAN+rVV10": 16.18, "LDA": 15.26, "HSE06-D3(BJ)": 19.42}, "spacing_A": {"r²SCAN+rVV10": 3.303, "LDA": 3.124}, "potential's_step_mV": {"r²SCAN+rVV10": 59.7, "LDA": 76.1, "HSE06-D3(BJ)": 57.0}, "upward_force_left_on_the_upper_layer_eV_per_A_per_cell": {"HSE06-D3(BJ)": -0.063}}, "eclipsed": {"sites": "AbbA AcB", "energy_over_the_first_hollow_meV_per_cell": {"r²SCAN+rVV10": 71.53, "LDA": 61.01, "HSE06-D3(BJ)": 100.11}, "spacing_A": {"r²SCAN+rVV10": 3.877, "rev-vdW-DF2": 3.811, "optB86b-vdW": 3.796, "LDA": 3.725}, "potential's_step_mV": {"r²SCAN+rVV10": 21.1, "rev-vdW-DF2": 20.6, "optB86b-vdW": 26.1, "LDA": 30.3, "HSE06-D3(BJ)": 22.9}, "upward_force_left_on_the_upper_layer_eV_per_A_per_cell": {"HSE06-D3(BJ)": -0.057}}}, "sliding_between_the_hollows": {"change_in_the_step_from_the_first_to_the_second_mV": {"r²SCAN+rVV10": 12.9, "rev-vdW-DF2": 14.5, "optB86b-vdW": 15.0, "LDA": 18.1, "HSE06-D3(BJ)": 12.0}, "half_the_change_in_polarisation_pC_per_m": {"r²SCAN+rVV10": 0.057, "rev-vdW-DF2": 0.064, "optB86b-vdW": 0.066, "LDA": 0.08, "HSE06-D3(BJ)": 0.053}, "methods_agree_on_that_change's_sign": "yes", "methods_agree_on_the_lower_hollow": "no", "barrier_from_the_lower_hollow_meV_per_cell": {"r²SCAN+rVV10": 16.19, "LDA": 16.49}, "barrier_from_the_lower_hollow_meV_per_A2": {"r²SCAN+rVV10": 1.174, "LDA": 1.233}, "barrier_from_the_higher_hollow_meV_per_cell": {"r²SCAN+rVV10": 14.85, "LDA": 15.27}, "largest_shear_stress_out_of_the_lower_hollow_MPa": {"r²SCAN+rVV10": 250.0, "LDA": 286.0}}, "r²SCAN+rVV10_along_the_long_diagonal": {"shift_from_the_eclipsed_stacking_A": [0.0, 1.152, 2.304, 2.88, 3.456, 4.032, 4.608, 5.761], "energy_meV_per_cell": [71.53, 46.01, 0.0, 8.99, 16.18, 10.21, 1.34, 46.63], "spacing_A": [3.877, 3.587, 3.189, 3.259, 3.303, 3.246, 3.165, 3.587], "potential's_step_mV": [21.1, 37.7, 64.5, 61.0, 59.7, 66.5, 77.4, 38.2]}, "second_code": {"method": "rev-vdW-DF2 in Quantum ESPRESSO, with PseudoDojo's norm-conserving potentials at 90 Ry, on VASP's structures", "bridge's_energy_over_the_first_hollow_meV_per_cell": {"Quantum ESPRESSO": 12.74}, "first_hollow's_step_mV": {"VASP": 56.7, "Quantum ESPRESSO": 56.7}}, "r²SCAN+rVV10_structure_in_the_first_hollow": {"cell_A": [[3.4563, -1.9955, 0.0], [3.4563, 1.9955, 0.0], [0.0, 0.0, 26.0]], "fractional_positions": {"Se": "0.0000 0.0000 0.2759; 0.0000 0.0000 0.4821", "In": "0.3333 0.3333 0.3254; 0.3333 0.3333 0.4326", "Br": "0.3333 0.3333 0.6047; 0.6667 0.6667 0.7250", "Cd": "0.0000 0.0000 0.6648"}}, "run_times": ["rev-vdW-DF2 single point in Quantum ESPRESSO, 3 runs (7 atoms): 357 to 459 s each on 16 vCPUs (AMD EPYC, Intel Xeon)."]}